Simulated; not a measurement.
{"formula": "Mg2RhGe2", "space_group": "P4/mbm", "property": "optical response and colour of a metal", "method": {"name": "r²SCAN", "program": "dft", "known_error": "In our tests on 21 metals, its reflectance near 633 nm missed the measured one by 4 percentage points in the median, but by 19 to 28 in copper, TiN and AuAl₂, and in an earlier test by 38 in VN."}, "notes": ["The spectrum is that of independent particles, without local fields or spin–orbit coupling. The free electrons' damping isn't calculated, but taken as 0.1 eV. The transitions between bands are smeared by 0.1 eV, and their lifetimes, which would smooth peaks and dips, are left out.", "A reflectance is a flat surface's at normal incidence, and the colour is that of its mirror reflection in daylight. They and ε are means over polarisations. The film is free-standing and has that mean ε, and the sunlight is AM1.5G. The sphere is far smaller than the wavelength, and a value for a range is a mean over photon energy.", "The lowest plasmon is taken as the first energy at which ε₁ rises through zero with an ε₂ under 2, or under 5 if that zero is sharp. The strongest peak of energy loss can lie far higher. Over 8 eV ε₁ often grazes zero, so the plasmon can be many eV wide, and another zero could have counted. Its energy hasn't been tested against measurement."], "structure": {"cell": {"a": 6.424, "c": 4.134}, "sites": [["Mg", "4g", 0.1755, 0.6755, 0], ["Rh", "2b", 0, 0, 0.5], ["Ge", "4h", 0.3641, 0.8641, 0.5]], "relaxed_in": "r²SCAN", "starting_structure": "a calculated one from the Alexandria database"}, "values": {"unscreened_plasma_energy_of_free_electrons_eV": 3.66, "least_unscreened_plasma_energy_over_polarisations_eV": 2.99, "polarisation_of_plasmon_and_onset": "along c", "lowest_plasmon_eV": 15.97, "interband_onset_eV": null, "reflectance_percent": {"450 nm": 52, "550 nm": 46, "633 nm": 46, "650 nm": 46}, "permittivity_at_633_nm": {"ε1": 11, "ε2": 16}, "interband_ε2": {"0.5 eV": 7.0, "0.75 eV": 5.6, "1 eV": 6.6, "1.25 eV": 11, "1.5 eV": 17, "2 eV": 16, "3 eV": 20, "5 eV": 10}, "colour_CIELAB": {"L*": 74, "a*": 0, "b*": -5, "C*": 5}, "sunlight_absorbed_by_an_opaque_piece_percent": 52, "daylight_through_a_10_nm_film_percent": 25, "width_of_hyperbolic_range_eV": 0.18, "absorption_of_a_small_sphere_in_water_um2_per_um3": {"400 to 700 nm": 11, "700 to 1350 nm": 4.8}, "mean_interband_ε2_from_800_to_2500_nm": 8.9}, "ground_state": {"method": "r²SCAN", "program": "dft", "energy_above_hull_meV_per_atom": 45, "magnetic_order": "none"}, "notes_on_the_results": {"notes": ["The free electrons' plasma energy is 3.66 eV (3.0 across c and 4.7 along c). The plasmon is given for light polarised along c, where the crystal conducts best. That polarisation's ε₁ first rises through zero at 1.08 eV, but with an ε₂ of 5.2 that is too damped to count as a plasmon. The lowest zero that is sharp, or has little loss, is the plasmon at 15.97 eV.", "Up to 8 eV, the mean ε₂ of the transitions between bands has local peaks of 20 at 1.6 eV and 23 at 2.8 eV. For light polarised along c, the ε₂ of the transitions between bands is already over 1 at 0.3 eV, the lowest energy that is looked at, so no onset is given. A clear window, in which it stays under 1 just above the plasmon, is looked for only where the plasmon lies under 5 eV.", "Between 0.5 and 5 eV, a small sphere of it in water absorbs with its most prominent peak at 1.01 eV, where its cross-section for each volume is 8.1 μm² per μm³ and ε is −3.1 + 5.2i for the polarisation that absorbs most. By 5 eV that cross-section has risen further, to 51. The sphere's plasmon needs ε₁ near −3.5 and a small ε₂.", "From 0.78 eV to 0.96 eV the crystal is hyperbolic: ε₁ is negative for one polarisation and positive for another, and in both larger in size than ε₂. The loss matters least at 0.90 eV, where ε is 14 + 8.8i across c and −9.3 + 5.6i along c. Its lower end is set by the positive ε₁, and just beyond it ε is 8.8 + 9.3i across c. Its upper end is set by the negative ε₁, and just beyond it ε is −5.1 + 5.3i along c.", "The remaining notes are on the crystal's structure and ground state.", "Another structure of this formula, one from Alexandria in space group C2/m, lies 9 meV per atom below the crystal."]}, "run_times": {"this_property": ["r²SCAN single point with independent-particle optics (10 atoms, 350 k-points, 175-point k-mesh for the optics, 127 bands, k·p interpolation between the k-points): 82 s on 4 vCPUs (Intel Xeon)."]}}